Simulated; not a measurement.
{"formula": "BaNbSbO6", "space_group": "P-31c", "property": "point defect", "of": {"defect": "Cr on Nb's site"}, "method": {"name": "r²SCAN supercell at one k-point, searched from several starting structures in PBEsol, relaxed in VASP, given its energies by single points in our DFT code, corrected for its size, and set against HSE06's band edges", "program": "VASP 6.6.1 for the supercells' structures, with our DFT code for their energies, our DFT code for the band edges and the permittivity, and pydefect 0.10.1 for the correction", "known_error": "Twenty-nine levels of Ti to Cu, nearly all in tetrahedral semiconductors, were 0.2 eV from measured ones on average, but both in gaps of over 3.5 eV were 0.8 too high; formation energies were 0.5 eV off for Schottky and Frenkel pairs, nearly all in halides, and a like calculation of neutral oxygen vacancies was 0.8 eV off. All those tests but the oxygen vacancies' had VASP's energies for the supercells, and not our DFT code's. The cells weren't relaxed again in our DFT code, which would usually change the energies only slightly. A capture's relaxation and emission peak are more sensitive to that."}, "notes": ["Charges from +1 to −3 were calculated, in a supercell of 72 atoms whose images lie 10.7 Å apart. There, at one mean-value k-point, away from Γ, VASP relaxed 26 defect structures with PBEsol, and then, with r²SCAN, the best at each charge that the defect held. A relaxation stops, often at its first step in the second functional, once it is predicted to gain under 4 meV more in the first or 8 meV in the second, and that gain is counted. One that runs out of steps may have up to 50 meV left. The size correction (after Kumagai and Oba) uses a static permittivity of 12.2 to 15.5 by axis.", "Only the nearest neighbours are listed, so longer bonds may be left out. In such a compound of Nb, HSE06's gap may be too wide as well as too narrow, and the levels' depths err with it. The edges' error also passes into the formation energies of charged states, and of those with a shallow or localised carrier.", "The remaining notes are on the crystal's structure and ground state.", "In a wide-gap oxide of Ti, V, Nb, Ta, Mo or W, the gap in r²SCAN is typically 0 to 15% below the measured edge of absorption, by our tests."], "caution": "Some of these results are doubtful; see the notes after them.", "values": {"host_band_gap_eV": 4.21, "stable_charges": [1, 0, -1, -2], "transition_levels": [{"charges": "+1/0", "above_valence_band_eV": 1.43, "below_conduction_band_eV": 2.77}, {"charges": "0/-1", "above_valence_band_eV": 2.47, "below_conduction_band_eV": 1.74}, {"charges": "-1/-2", "above_valence_band_eV": 3.63, "below_conduction_band_eV": 0.58}], "formation_energy_with_fermi_level_at_valence_band_top_eV": {"+1": -0.2, "0": 1.23, "-1": 3.7, "-2": 7.33}, "formation_energy_with_fermi_level_in_mid_gap_eV": 1.23, "growth_for_these_energies": {"favours_the_defect": "most", "chemical_potentials_from_elements_at_0_K_eV": {"Cr": -4.52, "Nb": -7.46}, "in_equilibrium_with": ["the phases into which the crystal would decompose, in its place", "O₂ gas at 1000 K and 1 bar", "solid BaNb₂O₆ from the Materials Project", "solid BaSb₂O₆ from the Materials Project", "solid BaCrO₄ from the Materials Project", "solid BaCr₄Sb₂O₁₂ (structure by analogy)"]}, "unpaired_electrons": {"+1": 0, "0": 1, "-1": 2, "-2": null}, "capture_of_a_carrier": {"charge_before": -1, "captures": "hole", "zero_phonon_line_eV": 2.47, "relaxation_energy_eV": 0.88, "mean_phonon_energy_meV": 65, "huang_rhys_factor": 13.6, "classical_barrier_to_nonradiative_capture_eV": 0.72, "emission_peak_if_radiative_eV": 1.59, "emission_width_at_300_K_eV": 0.61}}, "structure": {"cell": {"a": 5.368, "c": 11.401}, "sites": [["Ba", "2b", 0, 0, 0], ["Nb", "2c", "1/3", "2/3", 0.25], ["Sb", "2d", "2/3", "1/3", 0.25], ["O", "12i", 0.0012, 0.393, 0.6523]], "relaxed_in": "r²SCAN", "starting_structure": "a calculated one from the Alexandria database"}, "ground_state": {"method": "r²SCAN", "program": "our DFT code", "energy_above_hull_meV_per_atom": 47, "magnetic_order": "none"}, "notes_on_the_results": {"notes": ["Aligned by the mean electrostatic potential, HSE06's valence-band top lies 0.77 eV below r²SCAN's, and its conduction-band bottom 0.35 eV above r²SCAN's, whose gap is 3.08 eV with the supercell's settings. These values leave out spin–orbit coupling, which hardly changes the ground state's gap. Unless it is said below, a deep level stays put while those edges move, so its depth changes by that edge's shift.", "The formation energies and levels are from single points in our DFT code with r²SCAN, at the same k-point, on the structures that VASP relaxed: the perfect cell's and the defect's at charges of +1, 0, −1 and −2. The elements' energies are our DFT code's too, as the chemical potentials are. The structures, the spins, the orbitals that decide which states count and the relaxation that follows a capture are VASP's. So are r²SCAN's own gap and band edges above, and the energy by which the perfect crystal traps a carrier, which therefore compares only roughly with the energies here.", "At a charge of +1, it has 6 O at 1.76 to 1.93 Å, where Nb had 6 O at 2.00 Å, and lies 0.3 Å off the site. At a charge of 0, with one unpaired electron and 83% of the atoms' spin on one Cr, it has 6 O at 1.88 Å, where Nb had 6 O at 2.00 Å. At a charge of −1, with two unpaired electrons and 91% of the atoms' spin on one Cr, it has 6 O at 1.87 to 1.99 Å, where Nb had 6 O at 2.00 Å. At a charge of −2, with three unpaired electrons and 96% of the atoms' spin on one Cr, it has 6 O at 2.00 Å, where Nb had 6 O at 2.00 Å.", "These energies put the crystal 47 meV per atom above its competing phases of other formulas, so it is taken as level with them, which narrows the chemical potentials' range or fixes them.", "At a charge of −1 the defect can capture a hole from the valence-band top, which frees 2.47 eV. The atoms then move, by 2.0 amu^½ Å in mass-weighted distance, and give 0.88 eV to phonons, so the emission peaks at 1.59 eV. Of that relaxation, 0.41 eV is the correction for the cell's size, mostly for the ions' polarisation beyond it. The motion and its forces are only those within the cell. By the forces that set off that motion, the phonons' mean energy is 65 meV, and so the Huang–Rhys factor is 14. That makes the band 0.56 eV wide at half its height in the cold, and 0.61 eV at 300 K. The two states' parabolas cross 0.72 eV up, which is the classical barrier to capture without light. Any error in HSE06's gap passes into these energies. Stiff modes rule the phonons' mean energy, so the Huang–Rhys factor is a lower bound. This isn't the light of a transition within Cr's own d or f shells, which wasn't calculated. The hole is taken from its band's edge, though by this method it first traps itself in this crystal, by 0.80 eV, which would lower the zero-phonon line by as much. In our tests in GaN, this method's emission peaks were 0.15 to 0.9 eV too low.", "Where Cr has a partly filled d or f shell, its levels are less sure, since r²SCAN misplaces such a shell. At a charge of −2 a state with one unpaired electron lay lowest in PBEsol, but had some of its charge in a band. So the one that was kept, with three unpaired electrons, may be an excited state, and that charge more stable than it seems.", "O₂ is taken as no richer than at 1000 K and 1 bar, and all else is at 0 K. With the Fermi level less than 0.20 eV above the valence-band top, or less than 0.54 eV below the conduction-band bottom, its energy is below zero, so it would form until it had pushed the Fermi level back."]}, "run_times": {"this_property": ["Our DFT code, r²SCAN single point (18 atoms, 48 k-points): 11 s on 4 vCPUs (AMD EPYC).", "Our DFT code, HSE06 single point (18 atoms, 32 k-points): 29 s on 16 vCPUs (AMD EPYC).", "Our DFT code, r²SCAN single point with band energies (18 atoms, 75 k-points, bands at 4 k-points): 9 s on 4 vCPUs (AMD EPYC).", "Our DFT code, r²SCAN DFPT Γ-point phonons, permittivity and Born charges with their ground state (18 atoms, 48 k-points, further k-points of its own for the field's response): 33 s on 16 vCPUs (AMD EPYC).", "pydefect, finite-size charge corrections, 26 runs: 2 to 3 s each on 4 vCPUs, summing to 58 s.", "Our DFT code, r²SCAN single point, 5 runs (72 atoms, 1 k-point): from 21 s (charged cell) to 44 s (spin-polarised, charged cell) on 4 vCPUs (Intel Xeon), summing to 2.7 min.", "Its runs, timed or not, include those on the perfect crystal, and any on an element, but not those behind its hull of competing phases."]}}